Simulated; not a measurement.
{"formula": "La4In5S13", "space_group": "Pbam", "property": "band gap", "method": {"name": "HSE06, without phonons or spin–orbit coupling, but for the values that name the coupling", "program": "dft", "known_error": "In our tests HSE06 closed several narrow gaps, of up to 0.3 eV, and an optical one of 0.75 eV. A zero can also be false where the real crystal has a lower symmetry."}, "notes": ["The calculation keeps the crystal's symmetry, so it could miss a gap that needs orbitals or charges to order, or atoms to pair."], "values": {"band_gap_eV": 0.0, "band_gap_with_spin_orbit_eV": 0.0}, "structure": {"cell": {"a": 11.929, "b": 21.782, "c": 4.026}, "sites": [["La", "4g", 0.0226, 0.3318, 0], ["La", "4g", 0.1676, 0.1549, 0], ["In", "2a", 0, 0, 0], ["In", "4h", 0.1489, 0.8294, 0.5], ["In", "4h", 0.1547, 0.5069, 0.5], ["S", "2c", 0, 0.5, 0], ["S", "4g", 0.1746, 0.764, 0], ["S", "4g", 0.2034, 0.0193, 0], ["S", "4h", -0.0006, 0.0886, 0.5], ["S", "4h", 0.0738, 0.237, 0.5], ["S", "4h", 0.1518, 0.6317, 0.5], ["S", "4h", 0.1675, 0.3875, 0.5]], "relaxed_in": "r²SCAN", "starting_structure": "a calculated one from the Materials Project"}, "ground_state": {"method": "r²SCAN", "program": "dft", "energy_above_hull_meV_per_atom": 23, "band_gap_eV": 0.0, "magnetic_order": "none"}, "notes_on_the_results": {"notes": ["When HSE06 is made self-consistent with spin–orbit coupling, there is still no gap.", "The remaining notes are on the crystal's structure and ground state.", "The ground state's Fermi level lies about 0.9 eV above a gap of about 0.8 eV, with 2 electrons between them for every 44 atoms."]}, "run_times": {"this_property": ["HSE06 single point with band energies, 2 runs (44 atoms, bands at 10 k-points): 64 s (6 k-points) and 79 s (10 k-points) on 32 vCPUs (AMD EPYC).", "r²SCAN+SOC single point with band energies (44 atoms, 24 k-points, with a search for the band edges over many further k-points): 1.9 min on 16 vCPUs (AMD EPYC).", "HSE06+SOC single point with band energies (44 atoms, 10 k-points, bands at 1 k-point): 16 min on 8 vCPUs (Intel Xeon).", "Together these used 3.9 vCPU-hours."]}}